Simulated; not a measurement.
{"formula": "Sr2FeIrO6", "space_group": "P2_1/c", "property": "relaxed structure and formation energy", "method": {"name": "r²SCAN+U (U = 2.5 eV on Fe)", "program": "our DFT code", "known_error": "On oxides and halides with a U in our tests, it missed measured formation enthalpies by 0.03 eV per atom and volumes by 1% on average. Its competing phases and elements may have used one too. Put on one zero, their energies agreed within 0.13 meV per atom in nine of ten, but about one magnetic run in fifty ended in another state."}, "notes": ["A learned potential took the relaxation's first steps, and DFT finished it. No distortion of lower symmetry was looked for, except any that an order of spins or orbitals brings, so the crystal may be unstable against one.", "The values with spin–orbit coupling rest on a further run, with no atom moved and the spins started along c. All the others leave it out. In our tests on six compounds, our DFT code and VASP differed by 0.01 eV per atom on average in the coupling's effect on the formation energy.", "The hull is built from a list of measured and predicted phases of these elements, in the same method. Most of those were relaxed by a learned potential and then loosely by DFT, which in a few left the potential's cell as it was.", "The energies of the metals with a U, and of O₂, F₂ and Cl₂, each have a shift that is fitted to measured formation enthalpies.", "The states at the Fermi level are averaged over about 0.1 eV.", "A label such as O1 counts that element's sites, in the structure's order.", "The formation energy is relative to fcc Sr (ferromagnetic in r²SCAN, unlike the real metal; the moments lower that metal by about 8 meV per Sr atom), Fe's fitted energy, fcc Ir and O₂'s fitted energy.", "The magnetic orders were compared without spin–orbit coupling, which is strong on Ir, and can change which is lowest.", "r²SCAN+U can choose the wrong magnetic order, or give one to a crystal that really has none."], "caution": "Some of these results are doubtful; see the notes after them.", "values": {"formation_energy_eV_per_atom": -2.158, "energy_above_hull_meV_per_atom": 0, "band_gap_eV": 0.0, "states_at_fermi_level_per_eV_per_atom": 0.23, "unenhanced_sommerfeld_coefficient_mJ_per_K2_per_mol_of_atoms": 0.55, "density_g_per_cm3": 7.08, "volume_Å3_per_atom": 12.18, "magnetic_order": "ferromagnetic", "kind_of_order_is_decided_in_this_method": true, "net_moment_μB_per_formula_unit": 7.0, "formation_energy_with_spin_orbit_eV_per_atom": -2.17, "band_gap_with_spin_orbit_eV": 0.0, "states_at_fermi_level_with_spin_orbit_per_eV_per_atom": 0.25, "dimensions_of_bonding": 3, "is_polar": false, "nearest_neighbours_Å": {"Ir–O": 1.96, "Fe–O": 2.0, "Sr–O": 2.56}, "neighbours": {"Sr": "12 O at 2.56 to 3.03 Å [SrO₁₂ cuboctahedron]", "Fe": "6 O at 2.00 Å [FeO₆ octahedron]", "Ir": "6 O at 1.96 Å [IrO₆ octahedron]", "O1": "1 Ir at 1.96 Å, 1 Fe at 2.00 Å (Ir–O–Fe 166°) and 4 Sr at 2.56 to 3.03 Å", "O2": "1 Ir at 1.96 Å, 1 Fe at 2.00 Å (Ir–O–Fe 168°) and 4 Sr at 2.60 to 3.00 Å", "O3": "1 Ir at 1.96 Å, 1 Fe at 2.00 Å (Ir–O–Fe 168°) and 4 Sr at 2.60 to 3.01 Å"}, "shortest_distances_of_other_pairs_Å": {"Sr–Ir": 3.36, "Sr–Fe": 3.36, "Sr–Sr": 3.93, "Fe–Ir": 3.93}, "lowest_mixture_of_other_formulas": [{"formula": "Sr3Fe2IrO9", "space_group": "P-3m1", "share_of_atoms": 0.75, "formation_energy_eV_per_atom": -2.205, "structure_is_from": "Alexandria"}, {"formula": "SrIrO3", "space_group": "Cmcm", "share_of_atoms": 0.25, "formation_energy_eV_per_atom": -1.934, "structure_is_by_analogy": true}], "energy_above_that_mixture_meV_per_atom": -21}, "structure": {"cell": {"a": 5.588, "b": 5.552, "c": 9.636, "beta": 125.41}, "sites": [["Sr", "4e", 0.2515, 0.0084, 0.75], ["Fe", "2a", 0, 0, 0], ["Ir", "2d", 0.5, 0, 0.5], ["O", "4e", 0.2094, 0.0017, 0.2527], ["O", "4e", 0.2621, 0.7341, 0.0223], ["O", "4e", 0.2886, 0.2392, 0.0223]], "relaxed_in": "r²SCAN+U (U = 2.5 eV on Fe)", "before_relaxation": {"source": "a calculated one from the Alexandria database", "space_group": "P2_1/c", "cell": {"a": 5.636, "b": 5.606, "c": 9.745, "beta": 125.32}, "sites": [["Sr", "4e", 0.2522, 0.0147, 0.75], ["Fe", "2a", 0, 0, 0], ["Ir", "2d", 0.5, 0, 0.5], ["O", "4e", 0.2041, 0.0036, 0.2524], ["O", "4e", 0.257, 0.7272, 0.025], ["O", "4e", 0.2983, 0.2313, 0.025]]}}, "notes_on_the_results": {"notes": ["Through its 12 O, Sr shares faces with 6 Sr, 4 Fe and 4 Ir, and corners with 12 Sr. Through its 6 O, Fe shares faces with 8 Sr, and corners with 6 Ir. Through its 6 O, Ir shares faces with 8 Sr, and corners with 6 Fe.", "Another structure of this formula, one from the Materials Project in space group P-1, is level with the crystal, and has nearly the same volume.", "Occupations of the d shells' natural orbitals, out of 1 for each spin, with U = 2.5 eV on Fe: Fe, majority 1.00 × 3, 0.98 × 2 and minority 0.22, 0.21, 0.16, 0.15, 0.14.", "The electrons with a U may settle in several states, and this is the lowest that a search found in this cell.", "Its electrons could fill whole bands, but these overlap the next by at least 0.89 eV.", "The crystal comes out as a metal with its U, which suits insulators: a U favours moments, and an order of charges or orbitals that would open a gap can be missed."]}, "run_times": {"relaxation_and_ground_state": ["The learned potential PET-OMat, first guess at the structure, which DFT may not use (20 atoms): 7 s on 4 vCPUs (AMD EPYC).", "Our DFT code, r²SCAN+U single point, 5 runs (20 atoms, spin-polarised): from 14 s (24 k-points, light settings) to 21 s (36 k-points) on 4 vCPUs (AMD EPYC), summing to 88 s.", "Our DFT code, r²SCAN+U single point, 27 runs: from 9 s (20 atoms, 120 k-points, light settings) to 2.2 min (40 atoms, 200 k-points, spin-polarised) on 16 vCPUs (AMD EPYC), summing to 18 min.", "Our DFT code, r²SCAN+U search for the lowest filling of the orbitals, 2 runs (20 atoms, 12 k-points, spin-polarised, light settings): 14 to 47 s each on 4 vCPUs (AMD EPYC).", "Our DFT code, r²SCAN+U relaxation, 10 runs (spin-polarised): from 29 s (20 atoms, 150 k-points, 4 steps) to 6.7 min (40 atoms, 200 k-points, 3 steps) on 16 vCPUs (AMD EPYC), summing to 26 min.", "Our DFT code, r²SCAN+U single point with band energies, 2 runs (20 atoms, 400 k-points, spin-polarised): 34 s (bands at 10 k-points) and 63 s (bands at 261 k-points) on 16 vCPUs (AMD EPYC).", "Our DFT code, r²SCAN+U single point with density of states (20 atoms, 72 k-points, 576-point k-mesh for the density of states, spin-polarised): 36 s on 16 vCPUs (AMD EPYC).", "Our DFT code, r²SCAN+U+SOC single point with density of states (20 atoms, 72 k-points, 576-point k-mesh for the density of states): 15 min on 16 vCPUs (AMD EPYC).", "Together these used 17 vCPU-hours."]}}